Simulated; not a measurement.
{"formula": "C15H16N2O3", "space_group": "P-1", "property": "orbital make-up of the electronic states", "method": {"name": "r²SCAN+rVV10, with Löwdin's projections of the states", "program": "our DFT code", "known_error": "In our tests on 61 crystals, our DFT code and VASP agreed within 0.05 eV on a centre and 1 point on a share nine times in ten, but another choice of orbitals often changes a share by 10 to 60% of itself, and typically moves a centre by 0.1 eV, or by 0.3 for an early metal's d and 0.7 for a metal's p."}, "notes": ["Our DFT code projects the states on free atoms' orbitals, made orthogonal by Löwdin's method, and our own script averages over energy, so counts and shares are approximate.", "A shell's centre is the mean energy of the middle 80% of its filled states, over all its element's atoms, and its marks are the means around their 10% and 90% points. Its count includes its share of the bonds, so a formally empty shell has one too.", "Energies are from the valence-band top, and states are counted down to −12 eV. A shell may have gaps between its marks, so its centre is a mean and needn't be a level. Weight in a distant band can pull a mark far out, and the centre too.", "The shares of the highest filled and the lowest empty state are means over any states that are degenerate with them. Those within 0.3 eV can differ, since a flatter band nearby can outweigh that state.", "The rest of the states lies in shells that aren't named, such as most elements' outer s, or in no orbital, as between the atoms.", "The remaining notes are on the crystal's structure and ground state.", "In a crystal of molecules, the gap in r²SCAN+rVV10 was typically 35 to 45% narrower than by G₀W₀ in our tests."], "caution": "Some of these results are doubtful; see the notes after them.", "values": {"filled_shells": {"C 2p": {"electrons_per_atom": 2.7, "centre_eV": -4.86, "lower_mark_eV": -9.4, "upper_mark_eV": -1.0}, "H 1s": {"electrons_per_atom": 0.6, "centre_eV": -6.07, "lower_mark_eV": -10.0, "upper_mark_eV": -3.1}, "O 2p": {"electrons_per_atom": 4.5, "centre_eV": -3.32, "lower_mark_eV": -7.4, "upper_mark_eV": -0.6}, "N 2p": {"electrons_per_atom": 4.1, "centre_eV": -5.67, "lower_mark_eV": -10.2, "upper_mark_eV": -1.1}}, "shares_within_0.3_eV_of_the_valence_band_top_percent": {"C 2p": 62, "O 2p": 33, "H 1s": 3, "N 2p": 1, "the rest": 1}, "shares_within_0.3_eV_of_the_conduction_band_bottom_percent": {"C 2p": 75, "N 2p": 19, "the rest": 5}, "shares_of_the_highest_filled_state_percent": {"C 2p": 64, "O 2p": 31, "H 1s": 2, "N 2p": 1, "the rest": 1}, "shares_of_the_lowest_empty_state_percent": {"C 2p": 76, "N 2p": 16, "O 2p": 1, "H 1s": 1, "the rest": 6}}, "structure": {"cell": {"a": 7.366, "b": 8.627, "c": 11.624, "alpha": 65.99, "beta": 81.75, "gamma": 75.53}, "sites": [["C", "2i", 0.0108, 0.3338, 0.1576], ["C", "2i", 0.0441, 0.5186, 0.8132], ["C", "2i", 0.081, 0.5264, 0.2403], ["C", "2i", 0.1156, 0.7094, 0.9071], ["C", "2i", 0.1648, 0.6682, 0.4982], ["C", "2i", 0.1912, 0.2305, 0.1854], ["C", "2i", 0.2604, 0.424, 0.2666], ["C", "2i", 0.2441, 0.1206, 0.6917], ["C", "2i", 0.3146, 0.275, 0.2403], ["C", "2i", 0.3237, 0.1413, 0.7848], ["C", "2i", 0.3375, 0.1512, 0.5747], ["C", "2i", 0.4192, 0.7992, 0.1304], ["C", "2i", 0.4111, 0.7787, 0.356], ["C", "2i", 0.4914, 0.7974, 0.4501], ["C", "2i", 0.5041, 0.8103, 0.2366], ["H", "2i", 0.0403, 0.6431, 0.2599], ["H", "2i", 0.0693, 0.0752, 0.0832], ["H", "2i", 0.0399, 0.6269, 0.4922], ["H", "2i", 0.1235, 0.772, 0.5341], ["H", "2i", 0.1413, 0.8618, 0.9961], ["H", "2i", 0.1098, 0.0826, 0.7105], ["H", "2i", 0.1825, 0.4353, 0.8344], ["H", "2i", 0.239, 0.1161, 0.1632], ["H", "2i", 0.2615, 0.5584, 0.5622], ["H", "2i", 0.2536, 0.1179, 0.8771], ["H", "2i", 0.2781, 0.1361, 0.5008], ["H", "2i", 0.3567, 0.4616, 0.3076], ["H", "2i", 0.3368, 0.5045, 0.9174], ["H", "2i", 0.3699, 0.6497, 0.9795], ["H", "2i", 0.4538, 0.1935, 0.2607], ["H", "2i", 0.4212, 0.7734, 0.5422], ["O", "2i", 0.2563, 0.8891, 0.1018], ["O", "2i", 0.2459, 0.7278, 0.3734], ["O", "2i", 0.515, 0.7055, 0.0747], ["N", "2i", 0.057, 0.8421, 0.9414], ["N", "2i", 0.2874, 0.6159, 0.933]], "relaxed_in": "r²SCAN+rVV10", "starting_structure": "a measured one from the Crystallography Open Database"}, "ground_state": {"method": "r²SCAN+rVV10", "program": "our DFT code", "energy_above_hull_meV_per_atom": 163, "magnetic_order": "none"}, "notes_on_the_results": {"notes": ["What a shell has below the lowest energy that is counted, as in the 2s bands of N, O and F, is left out, so its count can be short. That limit may run through a band here, so the marks and centres of N 2p may depend on it.", "The remaining notes are on the crystal's structure and ground state.", "Its volume ends 9% smaller than in the measured structure from which it began. The calculation leaves out thermal and zero-point expansion."]}, "run_times": {"this_property": ["Our DFT code, r²SCAN+rVV10 single point with density of states (72 atoms, 48 k-points, 336-point k-mesh for the density of states): 4.0 min on 16 vCPUs (Intel Xeon)."]}}